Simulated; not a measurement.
{"formula": "Tl2YBiS4", "space_group": "P2/m", "property": "effective masses", "method": {"name": "r²SCAN+rVV10 without spin–orbit coupling or phonons, as the bare bands' conductivity masses, averaged over each edge's carriers at 300 K", "program": "The DFT code and BoltzTraP2 26.3.1", "known_error": "Without spin–orbit coupling, masses in compounds of Tl, Pb, Bi, Po or At can be far off, and in our tests on two lead chalcogenides were about four times the measured ones or more."}, "notes": ["A carrier's mass is the harmonic mean over directions.", "The distance to the next band is the least at one k-point, among the states within 0.1 eV of the edge.", "Spin–orbit coupling on its heavy atoms can change the masses markedly.", "Coordinates of k are in the reciprocal axes of the conventional cell.", "The remaining notes are on the crystal's structure and ground state.", "The ground state's two gaps alone don't show whether spin–orbit coupling has inverted the bands.", "Without spin–orbit coupling, the gap in r²SCAN+rVV10 of a compound of Pb, Bi or Po can be far wider than the real one, as it is in PbTe and Bi₂Te₃.", "With spin–orbit coupling a gap in r²SCAN+rVV10 is usually too narrow, unless the bands are inverted, so it needn't be nearer the real one than the gap without."], "values": {"electron_mass_mₑ": 0.26, "electron_masses_by_direction_mₑ": {"at 2° from [101]": 0.18, "along b": 0.21, "at 8° from [10−1]": 0.78}, "electron_density_of_states_mass_mₑ": 0.3, "effective_density_of_conduction_states_at_300_K_per_cm3": 4.1e+18, "conduction_bottom_at": "zone-boundary point k = (0.5, 0.5, −0.5)", "distance_to_the_next_conduction_band_eV": 0.4, "hole_mass_mₑ": 0.47, "hole_masses_by_direction_mₑ": {"at 3° from the normal to the ab plane": 0.31, "at 3° from a": 0.63, "along b": 0.68}, "hole_density_of_states_mass_mₑ": 0.48, "effective_density_of_valence_states_at_300_K_per_cm3": 8.4e+18, "valence_top_at": "zone-boundary point k = (0, 0, 0.5)", "distance_to_the_next_valence_band_eV": 1.04}, "structure": {"cell": {"a": 7.036, "b": 4.038, "c": 7.758, "beta": 107.4}, "sites": [["Tl", "1a", 0, 0, 0], ["Tl", "1e", 0.5, 0.5, 0], ["Y", "1f", 0, 0.5, 0.5], ["Bi", "1g", 0.5, 0, 0.5], ["S", "2m", 0.2275, 0, 0.7028], ["S", "2n", 0.2565, 0.5, 0.2921]], "relaxed_in": "r²SCAN+rVV10", "starting_structure": "a calculated one from the Alexandria database"}, "ground_state": {"method": "r²SCAN+rVV10", "program": "dft", "energy_above_hull_meV_per_atom": 0, "magnetic_order": "none"}, "run_times": {"this_property": ["r²SCAN+rVV10 single point with band energies (8 atoms, 48 k-points, bands at 75 k-points): 14 s on 4 vCPUs (Intel Xeon).", "r²SCAN+rVV10 single point with band energies, 4 runs (8 atoms, 48 k-points): from 8 s (bands at 277 k-points) to 27 s (bands at 320 k-points) on 16 vCPUs, summing to 53 s.", "BoltzTraP2, band interpolation and Boltzmann transport (8 atoms, 3 bands, 575 irreducible k-points): 5 s on 4 vCPUs (Intel Xeon).", "Together these used 15 vCPU-minutes."]}}